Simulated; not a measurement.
{"film": "amorphous In–Ga–Zn oxide (In:Ga:Zn = 3:1:1)", "defect": "an oxygen vacancy", "method": "Plane-wave PAW DFT in VASP 6.6.1, with the potentials In_d, Ga_d_GW, Zn, O and H, at 450 eV, in a periodic amorphous cell of about 72 metal atoms, made self-consistent at the one k-point (¼, ¼, ¼). Each run begins with a rough one in PBEsol, which in a charged cell gives a BRMIX warning, as it starts from neutral atoms. Every run is a single point at a structure that r²SCAN relaxed in our DFT code, in a cell that a learned potential had quenched. A defect's structure is a minimum from a search about one site. It needn't be the lowest there, nor its charge the stable one. The cell has one defect for about 100 O, and a uniform background cancels any charge. Its O are matched to the perfect film's by the least movement, which also names any vacant site, and a distance from the defect is from the nearest of that site and its H. r²SCAN and LAK are meta-GGAs, and HSE06 is a screened hybrid. A quadrupole coupling, as NMR sees it, is C_Q = eQV_zz/h, where V_zz is the largest principal value in size of the electric field gradient at the nucleus, with the atoms at rest and no spin. η is that tensor's asymmetry, from 0 to 1, and near 1 the sign of C_Q means little. Q is 2.85783 for ²H, −25.58 for ¹⁷O, 772 for ¹¹⁵In, 107 for ⁷¹Ga and 122 for ⁶⁷Zn, in mb (Pyykkö, Mol. Phys. 116, 1328, 2018), the last good to 8%. The cores are frozen, so their polarisation is left out. The atoms described are any H, any hydroxyl's O, the nearest metal to any H on metal and, where electrons are trapped, the nearby metal or pair of metals whose spheres gain most s electrons in r²SCAN. Beside an H, those must also match the metals that hold the electrons in our DFT code. If that leaves no O or no metal, the most changed one is added, which is that within 4 Å whose 1s level the defect moves most, up or down. In, Ga and Zn count as bonded to O within 2.65, 2.35 and 2.5 Å, and to H within 2.45, 2.2 and 2.25, and H to O within 1.3.", "film's_making": "The film is modelled by 8 cubic, periodic and stoichiometric cells of 168 atoms, with no surface and no hydrogen of their own. A learned potential cooled each from a melt, at 10 K/ps from 1,900 to 700 K, at no pressure. r²SCAN relaxed the cells to zero pressure, though a cube keeps a shear stress of about 1 GPa, and aged them: it put a vacancy (neutral, and +2) or a proton at each O, or a hydride beside each metal atom, relaxed, undid that and relaxed again, and kept any form that was over 0.04 eV lower with no O–O or metal–metal bond. A wider search can still find lower ones. A sputtered or ALD film isn't made so, and its structure may differ.", "known_errors": "Against PySCF's r²SCAN with all electrons in 11 small molecules, the gradients at In, Ga and Zn were on average 10 to 12% too small with the usual potentials, and 2 to 4% with semicore ones, which free the next s and p shells. With either they were about 4% too small at O, and 3% too large at H. In four cells of amorphous InGaZnO₄, semicore potentials raised In's by 10%, Ga's by 9% and Zn's by 4%. No value here is corrected for that. In five defects' cells with the usual potentials, a cutoff of 600 eV or four k-points moved an element's in r²SCAN by under 1% on average. No larger cell was tried, and no second code has repeated a film.", "lab_check": "Against seven measured couplings of Zn, Ga and O in crystalline oxides and hydroxides, r²SCAN's median miss was 20%, which misses our bar of 15%, LAK's 20% and HSE06's 18%. r²SCAN's were 20 to 26% too small at three Ga, 43% at the one Zn, and up to 17% too large at three O. With semicore potentials, which we tried afterwards, its median miss was 18%. We found none at In or H, or in a film.", "series": "Quadrupole couplings: oxygen vacancies in amorphous In–Ga–Zn oxide (In:Ga:Zn = 3:1:1)", "cell": {"name": "cell 3, site 154", "atoms_with_no_defect": "In42 Ga14 Zn14 O98", "side_Å": 13.0, "film's_density_g/cm³": 6.27}, "charge": "+2", "metals_about_the_vacant_site_in_the_perfect_film": "In4", "atoms_within_4_Å_of_the_defect_or_described_below,_by_their_numbers_in_this_cell,_xyz_in_Å": "the vacant site: 0.00 0.00 0.00; In 28: 0.67 0.06 2.19; In 31: 0.98 -2.08 -0.58; O 120: 1.81 1.38 0.89; In 24: 1.66 1.42 -1.19; O 160: -0.15 1.09 -2.23; In 34: -2.08 0.20 -1.48; O 163: -0.89 -1.52 -1.87; O 75: 1.82 -0.78 -1.97; O 119: 1.44 -1.84 1.55; O 95: -2.91 0.88 0.31; O 106: -1.19 -1.45 2.69; O 108: -0.52 1.67 2.82; O 93: -0.45 -3.39 0.03; O 147: -0.63 3.39 0.10; In 26: 0.27 -0.67 -3.51; O 126: -3.13 -2.17 -0.08", "nuclei": [{"nucleus": "¹⁷O of atom 120", "is": "the most changed O within 4 Å", "neighbours_(and_how_many_O_each_metal_has)": "In at 2.09 Å (5 O), In at 2.17 Å (5 O), In at 2.19 Å (5 O)", "from_the_defect_Å": 2.44, "in_the_perfect_film": "In at 2.08 Å (5 O), In at 2.11 Å (6 O), In at 2.16 Å (5 O)", "moved_from_there_Å": 0.31, "in_the_perfect_film_in_r²SCAN": {"C_Q_MHz": 5.25, "η": 0.28}, "C_Q_MHz": {"r²SCAN": 6.85, "LAK": 6.33, "HSE06": 7.18}, "η": {"r²SCAN": 0.11, "LAK": 0.14, "HSE06": 0.09}}, {"nucleus": "¹¹⁵In of atom 28", "is": "the most changed metal within 4 Å", "neighbours": "O at 2.10, 2.13, 2.15, 2.17 and 2.44 Å; nearest metal Zn at 2.90 Å", "from_the_defect_Å": 2.28, "in_the_perfect_film": "O at 2.09, 2.13, 2.16, 2.20 and 2.25 Å; nearest metal Zn at 2.94 Å", "moved_from_there_Å": 0.29, "in_the_perfect_film_in_r²SCAN": {"C_Q_MHz": -192, "η": 0.84}, "C_Q_MHz": {"r²SCAN": -216, "LAK": -214, "HSE06": -229}, "η": {"r²SCAN": 0.41, "LAK": 0.4, "HSE06": 0.42}}], "other_atoms_within_4_Å": {"columns": "the atom (and its neighbours), its distance from the defect in Å, C_Q in MHz in the perfect film in r²SCAN, the same here in r²SCAN, LAK and HSE06, and η here in r²SCAN", "rows": ["In 31 (5 O, was 6 O) 2.37 -241 -337 -333 -356 0.78", "In 24 (5 O, was 6 O) 2.49 323 235 233 249 0.45", "O 160 (In4) 2.49 1.12 -1.45 1.31 -1.59 0.71", "In 34 (5 O, was 6 O) 2.56 -274 -221 -217 -233 0.23", "O 163 (In4) 2.57 3.03 -2.25 -2.17 -2.32 0.26", "O 75 (In3Zn) 2.79 -1.91 -2.57 2.57 -2.67 0.97", "O 119 (In3Zn) 2.81 3.26 4.53 4.25 4.75 0.58", "O 95 (In3) 3.05 5.37 5.17 4.80 5.44 0.61", "O 106 (In2Zn2, was InZn2) 3.28 3.20 2.94 2.73 3.12 0.94", "O 108 (In2Zn2) 3.32 -2.39 -3.51 -3.29 -3.68 0.29", "O 93 (In4) 3.42 2.70 2.87 2.71 3.00 0.31", "O 147 (In3) 3.45 4.16 4.43 4.03 4.70 0.49", "In 26 (6 O) 3.58 -100 -126 -123 -133 0.95", "O 126 (In3) 3.81 -4.11 -4.43 -4.14 -4.66 0.66"]}, "run_times": ["r²SCAN ground state, with core levels and field gradients, in VASP, 2 runs (167 to 168 atoms): 447 to 531 s each on 16 vCPUs (AMD EPYC, Intel Xeon).", "LAK ground state, with core levels and field gradients, in VASP (167 atoms): 504 s on 16 vCPUs (Intel Xeon).", "HSE06 ground state, with core levels and field gradients, in VASP (167 atoms): 3,873 s on 16 vCPUs (AMD EPYC)."]}